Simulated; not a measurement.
{"step": "CHCCH* → CHCC* + H*", "face": "tetragonal MoSi₂(110)", "about": "Part of a network of reactions for the thermal atomic layer deposition of MoSi2 on itself. The slab was cut from the crystal at rev-vdW-DF2's lattice (a = 3.215, c = 7.867 Å), and is 6.8 Å thick, with its lowest 50% of atoms held and Mo and Si outermost. In rev-vdW-DF2 its surface energy is 8% above that of the lowest face that was tried, (112), at chemical potentials midway between those of the film's equilibria with its two neighbouring solids. In rev-vdW-DF2's tests of this slab with Cl, CO and an adatom, a finer k-mesh than the energies' moved an energy of adsorption by up to 0.005 eV (0.2%), a wider cell (where the site was the same) by 0.007 eV (0.3%), and more held layers by 0.04 eV (2.1%), where the percentages are of those energies' mean size. The film is taken to be this form of the crystal, though it may grow in another, or be amorphous.", "method": "Plane-wave PAW DFT in our DFT code. rev-vdW-DF2 made the structures and vibrations, from starts that learned potentials proposed, and r²SCAN+rVV10, optB88-vdW and RPBE are single points on those structures. optB88-vdW is close kin to rev-vdW-DF2, so their agreement shows little, and RPBE has no dispersion, so it binds large fragments too weakly. A star marks what is adsorbed. Each fragment is alone in its cell on a clean face, where a film that grows is crowded and rough. Energies are electronic, with no zero-point energy unless they say so. The slab is Mo28Si56, with its lowest 42 atoms held, in a cell of 1.25 nm² by 22.5 Å, with a dipole correction. Its k-mesh is 2×2 shifted for structures and 3×3 for energies, which are extrapolated from a Gaussian smearing of 0.2 eV. Each energy had a search for lower electronic states. rev-vdW-DF2's also tested for a magnet, and the other methods have spin only where it found one. Wavenumbers are with the slab held still, so by the reduced mass the stretch of a bond to one of its atoms is too low, by up to about half where that atom is much the lighter. Reactants and products are each at their lowest found, and apart, from runs that aren't among those timed here. Atoms count as bonded within 1.22 times the sum of their covalent radii plus 0.1 Å, and hollows of different stacking aren't told apart.", "search": "The learned potential PET-MAD began 18 scans and 40 guesses with the bonds half made, and refined the lowest, which it also tried at 24 other places. Another learned potential climbed from 32 copies of the lowest tops. DFT tried 4 of the lowest paths, and a lower one may exist. Moves between sites and conformers are taken to be faster than the step. One calculator jumped between all these structures, which is the likely cause of any warning on its trajectory's energy.", "known_errors": ["Against 15 barriers of small molecules on Ru, Rh, Ir and NiAl, derived from measurements (three are those of functionals that match molecular beams, one of them RPBE), the mean absolute error was 0.41 eV (46% of the mean size) in rev-vdW-DF2, 0.50 (55%) in r²SCAN+rVV10, 0.35 (39%) in optB88-vdW and 0.16 (18%) in RPBE. On average rev-vdW-DF2 put the 7 from the gas 0.56 eV (77%) too low, the 5 splittings on the surface 0.29 eV (31%) too low and the 3 recombinations 0.28 eV (22%) too high. In rev-vdW-DF2, 29 differences between them of over 0.2 eV (0.87 on average) were 58% off, and 86% had the right sign. So rev-vdW-DF2 missed our pass mark (0.2 eV and 25%, with differences under 50% off and 85% right in sign). RPBE met it. Trends between faces are barely tested. No measured case had a halogen, a precursor or a large ligand, or was on Mo or a silicide.", "A random 162 steps were searched again on PET-MAD alone, about three times as hard and from another seed. In rev-vdW-DF2 its top was over 0.1 eV lower (about 14% of a typical barrier) in 24, and that much higher in 11. Only 10 of the lower ones were converged saddles that lead to the products, and those were at most 0.5 eV lower.", "As a test of the program alone, VASP made r²SCAN+rVV10 single points on the same structures for 1099 steps of smaller fragments without spin. Its barriers differed from our DFT code's by a mean 0.004 eV (0.6% of their mean size), and by at most 0.03."], "outcome": "The top is a saddle that was converged on DFT's forces, with a negative curvature along its mode. DFT relaxations from its two sides gave the structures before and after it. Those could stop at 0.05 eV/Å, so either may be a shelf and no true minimum.", "top_above_the_reactants_eV": {"rev-vdW-DF2": 1.64, "r²SCAN+rVV10": 1.68, "optB88-vdW": 1.71, "RPBE": 1.7, "range": "0.07 eV, 4% of their mean size (0.07 eV without RPBE)"}, "reaction_energy_eV": {"rev-vdW-DF2": 0.95, "r²SCAN+rVV10": 0.92, "optB88-vdW": 0.95, "RPBE": 1.01, "range": "0.09 eV, 9% of their mean size (0.03 eV without RPBE)", "signs": "agree"}, "rates": {"about": "By transition-state theory, at kT/h over the highest in free energy of the top and the two sides, with no tunnelling, diffusion or count of equivalent paths. Where two fragments meet, a constant is per site, and is to be multiplied by both coverages. The adsorbate's atoms vibrate harmonically on a rigid slab, with imaginary modes and those under 50 cm⁻¹ raised to that, which understates the entropy of what is loosely bound.", "°C": [200, 300, 400], "forward": {"rev-vdW-DF2_zero_point_change_to_the_top_eV": -0.21, "rev-vdW-DF2_prefactor_over_the_top_at_300_°C_per_s": "7.4e+13", "log10_rate_constant_per_s": {"rev-vdW-DF2": [-1.5, 1.3, 3.3], "r²SCAN+rVV10": [-2.0, 0.9, 3.0], "optB88-vdW": [-2.3, 0.7, 2.8], "RPBE": [-2.2, 0.7, 2.8], "range": [0.8, 0.6, 0.5], "range_without_RPBE": [0.8, 0.6, 0.5]}}, "backward": {"rev-vdW-DF2_zero_point_change_to_the_top_eV": -0.02, "rev-vdW-DF2_prefactor_over_the_top_at_300_°C_per_s": "4.0e+12", "log10_rate_constant_per_s": {"rev-vdW-DF2": [5.4, 6.7, 7.6], "r²SCAN+rVV10": [4.7, 6.1, 7.1], "optB88-vdW": [4.7, 6.1, 7.1], "RPBE": [5.4, 6.7, 7.6], "range": [0.7, 0.6, 0.5], "range_without_RPBE": [0.7, 0.6, 0.5]}}}, "in_rev-vdW-DF2": {"apart": {"CHCCH*": "C to 1 Mo and 1 Si (×3)", "CHCC*": "C to 2 Mo and 2 Si; C to 1 Mo (×2)", "H*": "H to 1 Mo"}, "along_the_path": {"before": {"eV_against_the_top_on_the_structures_mesh": -0.54, "parting_C4–H5_Å": 1.1, "bonded": "C to 1 Mo; C to 1 Mo and 2 Si; C to 1 Mo and 1 Si"}, "top": {"eV_against_the_top_on_the_structures_mesh": 0.0, "parting_C4–H5_Å": 1.47, "bonded": "C to 1 Mo (×2); C to 1 Mo and 2 Si; H to 1 Mo"}, "after": {"eV_against_the_top_on_the_structures_mesh": -0.73, "parting_C4–H5_Å": 2.92, "bonded": "C to 1 Mo (×2); C to 2 Mo and 2 Si; H to 1 Mo"}}, "at_the_top": {"bonds_to_the_slab_Å": {"C1–Mo(s)": [2.22], "C3–Mo(s)": [2.35], "C4–Si(s)": [1.93, 1.95], "C4–Mo(s)": [2.27], "H5–Mo(s)": [1.86]}, "own_bonds_Å": {"C1–H2": 1.08, "C1–C3": 1.28, "C3–C4": 1.39}, "bader_charge_e": -1.71, "bader_charges_e": {"C1": -0.16, "H2": 0.11, "C3": -0.34, "C4": -1.21, "H5": -0.12}, "work_function_eV": {"clean": 4.45, "with_it": 4.43}, "d_band_centre_of_the_bonded_atoms_when_clean_eV": -0.11, "largest_move_of_a_slab_atom_Å": 0.28, "wavenumbers_cm-1": "789i 120 220 288 362 449 482 528 586 619 800 1098 1557 1770 3176", "structure_Å": "C1 0.00 0.00 2.23; H2 -0.48 0.37 3.13; C3 0.94 -0.81 1.90; C4 1.75 -1.55 1.05; H5 2.77 -2.40 1.68; Mo(s) -0.11 0.12 0.01; Si(s) 0.63 -2.64 -0.07; Si(s) 2.58 -0.19 -0.08; Mo(s) 3.25 -2.85 -0.07"}}, "run_times": ["a search for a fragment's poses with the learned potential PET-MAD (89 atoms): 498 s on 16 vCPUs (AMD EPYC).", "a search for a step's saddles with the learned potential PET-MAD (89 atoms): 792 s on 16 vCPUs (Intel Xeon).", "rev-vdW-DF2 search for a saddle and its ends in our DFT code, with the learned potential PET-MAD choosing the steps, 2 runs (89 atoms): 497 to 2,099 s each on 16 vCPUs (AMD EPYC, Intel Xeon).", "rev-vdW-DF2 relaxation of a slab in our DFT code (84 atoms): 23 s on 16 vCPUs (AMD EPYC).", "rev-vdW-DF2 single point on a slab in our DFT code, with a search for lower electronic states, 3 runs (84 to 89 atoms): 35 to 324 s each on 16 vCPUs (AMD EPYC, Intel Xeon).", "r²SCAN+rVV10 single point on a slab in our DFT code, with a search for lower electronic states, 2 runs (84 to 89 atoms): 172 to 251 s each on 16 vCPUs (AMD EPYC, Intel Xeon).", "optB88-vdW single point on a slab in our DFT code, with a search for lower electronic states, 2 runs (84 to 89 atoms): 39 to 63 s each on 16 vCPUs (AMD EPYC, Intel Xeon).", "RPBE single point on a slab in our DFT code, with a search for lower electronic states, 2 runs (84 to 89 atoms): 76 to 101 s each on 16 vCPUs (AMD EPYC, Intel Xeon).", "searches for saddles and their ends with a learned potential, and not DFT (89 atoms): 15 s on one shared H100.", "rev-vdW-DF2 force constants of an adsorbate by finite differences in our DFT code (89 atoms): 961 s on 16 vCPUs (Intel Xeon)."]}